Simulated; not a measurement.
{"formula": "Ca3SiO5", "space_group": "R3m", "property": "electric field gradients and quadrupole couplings", "method": {"name": "r²SCAN", "program": "dft", "known_error": "In our tests on 74 crystals, 83 quadrupole couplings of various elements lay typically 10% from the measured ones, and within 25% four times in five, though small ones can be far off."}, "notes": ["The gradients are for atoms at rest. Vzz is the tensor's principal value of largest size. A coupling is the size of eQVzz/h, for the isotope's tabulated quadrupole moment Q (Stone, IAEA, INDC(NDS)-0833, 2021). A site's number counts its element's sites in the structure's order.", "The remaining notes are on the crystal's structure and ground state.", "A crystal with this formula and space group has been made, but this one began from another, predicted structure, and needn't have the same arrangement of atoms.", "The gap in r²SCAN is typically 20 to 30% too narrow, by our tests."], "values": {"sites": {"Ca1": {"Vzz_1e21_V_per_m2": -0.54, "asymmetry": 0.76, "isotope": "43Ca", "quadrupole_coupling_size_MHz": 0.536, "highest_NQR_line_MHz": 0.108}, "Ca2": {"Vzz_1e21_V_per_m2": -4.92, "asymmetry": 0.51, "isotope": "43Ca", "quadrupole_coupling_size_MHz": 4.86, "highest_NQR_line_MHz": 1.01}, "Ca3": {"Vzz_1e21_V_per_m2": 4.39, "asymmetry": 0.41, "isotope": "43Ca", "quadrupole_coupling_size_MHz": 4.33, "highest_NQR_line_MHz": 0.911}, "Si1": {"Vzz_1e21_V_per_m2": 0.162, "asymmetry": 0.0}, "Si2": {"Vzz_1e21_V_per_m2": -0.26, "asymmetry": 0.0}, "Si3": {"Vzz_1e21_V_per_m2": -0.48, "asymmetry": 0.0}, "O1": {"Vzz_1e21_V_per_m2": 3.21, "asymmetry": 0.0, "Vzz_axis": "along c", "isotope": "17O", "quadrupole_coupling_size_MHz": 1.99, "highest_NQR_line_MHz": 0.597}, "O2": {"Vzz_1e21_V_per_m2": 4.25, "asymmetry": 0.0, "Vzz_axis": "along c (towards a neighbouring Si)", "isotope": "17O", "quadrupole_coupling_size_MHz": 2.63, "highest_NQR_line_MHz": 0.789}, "O3": {"Vzz_1e21_V_per_m2": 1.08, "asymmetry": 0.0, "Vzz_axis": "along c (towards a neighbouring Si)", "isotope": "17O", "quadrupole_coupling_size_MHz": 0.666, "highest_NQR_line_MHz": 0.2}, "O4": {"Vzz_1e21_V_per_m2": 0.82, "asymmetry": 0.0, "Vzz_axis": "along c (towards a neighbouring Si)", "isotope": "17O", "quadrupole_coupling_size_MHz": 0.509, "highest_NQR_line_MHz": 0.153}, "O5": {"Vzz_1e21_V_per_m2": -0.098, "asymmetry": 0.0, "Vzz_axis": "along c", "isotope": "17O", "quadrupole_coupling_size_MHz": 0.061, "highest_NQR_line_MHz": 0.018}, "O6": {"Vzz_1e21_V_per_m2": -1.25, "asymmetry": 0.0, "Vzz_axis": "along c", "isotope": "17O", "quadrupole_coupling_size_MHz": 0.777, "highest_NQR_line_MHz": 0.233}, "O7": {"Vzz_1e21_V_per_m2": 3.04, "asymmetry": 0.21, "Vzz_axis": "towards a neighbouring Si", "isotope": "17O", "quadrupole_coupling_size_MHz": 1.88, "highest_NQR_line_MHz": 0.56}, "O8": {"Vzz_1e21_V_per_m2": 2.59, "asymmetry": 0.0, "Vzz_axis": "towards a neighbouring Si", "isotope": "17O", "quadrupole_coupling_size_MHz": 1.61, "highest_NQR_line_MHz": 0.482}, "O9": {"Vzz_1e21_V_per_m2": 3.71, "asymmetry": 0.17, "Vzz_axis": "towards a neighbouring Si", "isotope": "17O", "quadrupole_coupling_size_MHz": 2.3, "highest_NQR_line_MHz": 0.686}}}, "structure": {"cell": {"a": 7.098, "c": 25.669}, "sites": [["Ca", "9b", 0.1509, 0.8491, 0], ["Ca", "9b", 0.1728, 0.8272, 0.7697], ["Ca", "9b", 0.1739, 0.8261, 0.5475], ["Si", "3a", 0, 0, 0.2243], ["Si", "3a", 0, 0, 0.44], ["Si", "3a", 0, 0, 0.6598], ["O", "3a", 0, 0, 0.0568], ["O", "3a", 0, 0, 0.2891], ["O", "3a", 0, 0, 0.5028], ["O", "3a", 0, 0, 0.5968], ["O", "3a", 0, 0, 0.8099], ["O", "3a", 0, 0, 0.938], ["O", "9b", 0.1249, 0.8751, 0.6805], ["O", "9b", 0.2081, 0.7919, 0.0865], ["O", "9b", 0.2084, 0.7916, 0.8685]], "relaxed_in": "r²SCAN", "starting_structure": "a calculated one from the Materials Project"}, "ground_state": {"method": "r²SCAN", "program": "dft", "energy_above_hull_meV_per_atom": 64, "magnetic_order": "none"}, "notes_on_the_results": {"notes": ["By Löwdin's projections, O1's p orbital along the axis of Vzz holds 1.66 electrons, and the two across it 1.70 each on average; O2's p orbital along the axis of Vzz holds 1.64 electrons, and the two across it 1.76 each on average; O9's p orbital along the axis of Vzz holds 1.64 electrons, and the two across it 1.75 each on average. These counts move charge from anions to cations, so they compare only between sites with like neighbours, and to about 0.03 electron. In our tests an imbalance of under 0.2 electron followed the gradient poorly.", "The remaining notes are on the crystal's structure and ground state.", "Another structure of this formula, one from the Materials Project in space group P-1, lies 49 meV per atom below the crystal."]}, "run_times": {"this_property": ["r²SCAN single point with electric field gradients (27 atoms, 128 k-points): 11 s on 16 vCPUs (AMD EPYC).", "r²SCAN single point (27 atoms, 128 k-points): 13 s on 16 vCPUs (AMD EPYC).", "Together these used 6.4 vCPU-minutes."]}}